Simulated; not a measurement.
{"formula": "YGa", "space_group": "Cmcm", "property": "relaxed structure and ground state", "method": {"name": "rev-vdW-DF2", "program": "VASP 6.6.1", "in_general": "The crystal is relaxed with density functional theory in VASP, a plane-wave PAW code, using rev-vdW-DF2, a nonlocal van der Waals functional, with spin. DFT starts from a learned potential's guess (PET-MAD or PET-OMat) where that lies near the starting structure, and from the starting structure too where the guess goes far. A few collinear magnetic orders are tried wherever a moment survives, and the relaxation keeps the starting symmetry unless such an order lowers it. All this is at 0 K, for perfectly ordered crystals, without zero-point energy, spin–orbit coupling or a Hubbard U. VASP gives the energies, forces and stresses, and our own optimiser moves the atoms and the cell, with the stress corrected for the finite cutoff."}, "values": {"volume_Å3_per_atom": 23.6, "density_g_per_cm3": 5.58, "formation_energy_eV_per_atom": -0.694, "band_gap_eV": 0.0, "magnetic_order": "none"}, "structure": {"cell": {"a": 4.308, "b": 10.84, "c": 4.043}, "sites": [["Y", "4c", 0, 0.1406, 0.25], ["Ga", "4c", 0, 0.4231, 0.25]], "relaxed_in": "rev-vdW-DF2", "starting_structure": "a measured one from the Crystallography Open Database", "before_relaxation": {"space_group": "Cmcm", "cell": {"a": 4.302, "b": 10.86, "c": 4.073}, "sites": [["Y", "4c", 0, 0.138, 0.25], ["Ga", "4c", 0, 0.417, 0.25]]}}, "measured": ["Measured at an unlisted temperature: a = 4.302 Å, b = 10.860 Å and c = 4.073 Å (Schob and Parthé, Acta Crystallographica 19, 214, 1965; COD 2310244). The relaxed volume is 0.8% smaller. In the measured cell, the relaxed fractional coordinates put every atom within 0.07 Å of its measured place."], "notes_on_the_results": {"notes": ["Relaxed YGa: space group Cmcm, 4 atoms in the primitive cell, 23.60 Å³ per atom, 5.58 g/cm³", "Neighbours: Y has 7 Ga (4 at 3.03, 1 at 3.06 and 2 at 3.19 Å) and 6 Y (2 at 3.66 and 4 at 3.79 Å). Ga has 2 Ga at 2.62 Å (101° apart) and 7 Y (4 at 3.03, 1 at 3.06 and 2 at 3.19 Å).", "Formation energy: −0.694 eV per atom, from hcp Y (space group P6_3/mmc) and α-Ga (space group Cmce).", "Magnetism: no moments. No lower state came from starting with parallel or opposed spins.", "Band gap (rev-vdW-DF2): none, so it is a metal. The density of states at the Fermi level, averaged over about 0.1 eV, is 0.94 per eV per atom."]}, "run_times": {"this_calculation": ["VASP, rev-vdW-DF2 single point, 8 runs (light settings): from 42 s (4 atoms, 256 k-points) to 5.4 min (8 atoms, 128 k-points, spin-polarised) on 16 vCPUs, summing to 16 min.", "The learned potential PET-OMat, finite-difference Hessian to precondition DFT's relaxation, 2 runs (4 atoms): 7 to 8 s each on 4 vCPUs (Intel Xeon).", "VASP, rev-vdW-DF2 relaxation, 2 runs (4 atoms, 4 steps): 1.7 min (200 k-points) and 3.8 min (1,200 k-points) on 16 vCPUs (AMD EPYC).", "VASP, rev-vdW-DF2 single point with band energies (4 atoms, 480 k-points, bands at 209 k-points): 92 s on 16 vCPUs (Intel Xeon).", "Together these used 6.2 vCPU-hours."]}}